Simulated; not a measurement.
{"subject": "Segregation of Mo to the coincidence interface of Cu(111) with N-terminated TiN(111)", "series": ["Guests at the coincidence interface of Cu(111) with N-terminated TiN(111), in which the guest changes", "Mo at the interfaces of Cu (fcc), in which the other material or the faces that meet changes"], "method": "Plane-wave PAW r²SCAN, at a cutoff of 510 eV, with no spin–orbit coupling, zero-point energy or entropy. The periodic cell has 147 sites and one guest for every 0.66 nm² of the interface, 8.8 Å from its images. Its size is fixed, and its second interface, whose atoms are held, is 14.0 Å away across the Cu. The learned potential PET-MAD proposed forms at the interface from 19 starts. r²SCAN relaxed 4 of those forms, mostly the likeliest to be lowest. The perfect crystal, in a cell of 108 sites, was searched likewise. The starts had the guest both on sites and in holes, and an atom that it replaces goes to the perfect crystal. A guest beside a vacancy wasn't tried, and a large one may lie lower there. Nor was it tried on the sites of the TiN or inside that, where it may lie lower. Relaxations ran to 0.015 eV/Å, looser than the program's default, on 6 k-points with a Gaussian smearing of 0.25 eV. Each energy is a single point on 36 k-points, at a smearing of 0.15 eV, with a search for lower electronic states, extrapolated to no smearing. In those the program solves a few k-points and interpolates to the rest, which isn't its default, and the search's trials take a coarser mesh. The other cells' meshes are about as dense. The other methods are such single points on r²SCAN's lowest structures, scaled to their own volume of Cu: PBEsol (480 eV, lengths × 0.9964) and RPBE (480 eV, lengths × 1.0269). Neighbours are an element's atoms up to 1.25 times as far as its nearest. A segregation energy is a form's energy less that of the guest's lowest form in the perfect crystal, so a negative one means that the interface binds it. Whether the guest would dissolve or precipitate isn't tested.", "known_errors": "In our tests on 6 cases at interfaces, twice the area moved the lowest segregation energy by 0.04 eV on average (8% of the mean size, and at most 0.11 eV), and the change in the work of separation by 0.07 eV on average (8% of the mean size, and at most 0.18 eV). Harder searches on other potentials found a form over 0.05 eV lower, in the bulk or at the interface, in none of 20 random cases, and on the faces in 4 of 20. None of those tests had a compound wire or SiO2. ", "lab_check": "Too few measurements could be compared to pass or fail our segregation energies at interfaces. Against the only one, a loosely measured enthalpy at Al's interface with Al₂O₃, r²SCAN bound the guest too weakly, by 57% of the measured size.", "clean_interface": {"method": "r²SCAN", "surface_cells_of_wire_and_partner": [4, 3], "angle_between_their_shortest_lattice_vectors_deg": 30.0, "wire_strain_percent": 0, "partner_principal_strains_percent": [-2.4, -2.4], "wire_thickness_A": 14.0, "partner_thickness_A": 8.9, "wire_atoms_in_a_full_layer": 12, "wire_atoms_added_at_the_interface": 0, "wires_outer_layers": [{"atoms": 12, "spacing_from_the_partners_first_layer_A": 1.69}], "pairs_across_the_interface": {"Cu-N": {"shortest_A": 1.9, "within_2.44_A": {"pairs_per_nm2": 31.6, "mean_A": 2.13}}, "Cu-Ti": {"shortest_A": 2.81, "within_3.5_A": {"pairs_per_nm2": 27.1, "mean_A": 3.06}}}, "work_of_separation_J_m2": 2.07, "work_of_parting_one_layer_within_the_wire_J_m2": 3.47, "found_by": "learned potentials' searches over translations and the number of the wire's atoms, with the lowest forms relaxed in r²SCAN. The orientation and termination were chosen, and the interface was kept sharp."}, "doubts": ["Some of these results are doubtful; see the notes after them."], "in_the_perfect_crystal": [{"form": "in place of Cu", "r²SCAN": {"site_without_the_guest": {"neighbours": "12 Cu at a mean 2.53 Å", "Voronoi_volume_A3": 11.4}, "guest_to_neighbours_A": {"Cu": [2.57, 2.57, 2.57, 2.57, 2.57, 2.57, 2.57, 2.57, 2.57, 2.57, 2.57, 2.57]}, "guest_Voronoi_volume_A3": 12.0, "largest_move_of_the_host_A": 0.05, "guest_Bader_charge_e": 0.55, "guest_Hirshfeld_moment_muB": 0.0}, "PBEsol": {"guest_Hirshfeld_moment_muB": 0.0}, "RPBE": {"guest_Hirshfeld_moment_muB": 0.0}}], "at_the_interface": [{"form": "in place of Cu, 0.3 Å from the plane", "such_places_per_nm2": 13.55, "r²SCAN": {"site_without_the_guest": {"neighbours": "2 N at a mean 2.17 Å, 9 Cu at a mean 2.53 Å and 3 Ti at a mean 3.28 Å", "Voronoi_volume_A3": 10.9}, "guest_off_that_site_A": 0.84, "guest_to_neighbours_A": {"N": [1.99, 2.0, 2.09], "Cu": [2.57, 2.66, 2.67, 2.67, 2.69, 2.8, 2.87, 2.95, 3.05]}, "guest_Voronoi_volume_A3": 11.1, "largest_move_of_the_host_A": 0.65, "guest_Bader_charge_e": 1.28, "guest_Hirshfeld_moment_muB": 0.0, "segregation_energy_eV": -1.62}, "PBEsol": {"guest_Hirshfeld_moment_muB": 0.0}, "RPBE": {"guest_Hirshfeld_moment_muB": 0.0}}, {"form": "in place of Cu, 2.9 Å from the plane (the roomiest site)", "such_places_per_nm2": 4.52, "r²SCAN": {"site_without_the_guest": {"neighbours": "12 Cu at a mean 2.53 Å", "Voronoi_volume_A3": 11.5}, "guest_to_neighbours_A": {"Cu": [2.56, 2.56, 2.56, 2.57, 2.57, 2.57, 2.58, 2.58, 2.58, 2.6, 2.6, 2.6]}, "guest_Voronoi_volume_A3": 12.1, "largest_move_of_the_host_A": 0.05, "guest_Bader_charge_e": 0.59, "guest_Hirshfeld_moment_muB": 0.77, "segregation_energy_eV": -0.03}}, {"form": "in place of Cu, 2.9 Å from the plane", "such_places_per_nm2": 13.55, "r²SCAN": {"site_without_the_guest": {"neighbours": "12 Cu at a mean 2.52 Å", "Voronoi_volume_A3": 11.4}, "guest_to_neighbours_A": {"Cu": [2.52, 2.54, 2.55, 2.55, 2.55, 2.56, 2.57, 2.57, 2.58, 2.58, 2.61, 2.63]}, "guest_Voronoi_volume_A3": 12.0, "largest_move_of_the_host_A": 0.07, "guest_Bader_charge_e": 0.58, "guest_Hirshfeld_moment_muB": 0.29, "segregation_energy_eV": 0.02}}, {"form": "in place of Cu, 1.0 Å from the plane (the tightest site)", "such_places_per_nm2": 4.52, "r²SCAN": {"site_without_the_guest": {"neighbours": "1 N at a mean 1.90 Å and 9 Cu at a mean 2.50 Å", "Voronoi_volume_A3": 10.6}, "guest_to_neighbours_A": {"N": [1.85], "Cu": [2.54, 2.54, 2.54, 2.57, 2.57, 2.57, 2.59, 2.59, 2.59]}, "guest_Voronoi_volume_A3": 11.2, "largest_move_of_the_host_A": 0.08, "guest_Bader_charge_e": 0.88, "guest_Hirshfeld_moment_muB": 1.04, "segregation_energy_eV": 0.45}}], "lowest_form": {"segregation_energy_eV": {"r²SCAN": -1.62, "PBEsol": -1.89, "RPBE": -1.89}, "agreement": "The methods agree on the sign. In r²SCAN, PBEsol and RPBE the interface binds the guest. They span 0.27 eV, or 14% of the largest."}, "cohesion": {"method": "The cell is parted between its two materials by 13 Å of vacuum, with a dipole correction, and relaxed. The change in the work of separation is the guest's energy on the faces less that in its lowest form at the interface (Rice and Wang's measure), so a positive one strengthens it and a negative one embrittles it. This is ideal brittle parting, with no plasticity, and it matters only as far as the guest gathers there. r²SCAN relaxed 4 of the potential's forms on the faces. The two materials stay joined at the cell's second interface.", "lab_check": "This sort missed its lab check, of the sign of a guest's effect on adhesion. With the guest in the lowest form that counted on either face, r²SCAN (in some cases r²SCAN+rVV10) had the right sign in 12 of 13 cases where it lowers a measured adhesion, and in 6 of 11 where it raises one (3 of 11 before we found values on oxides' faces unsound, and stopped counting them). With the guest kept on the wire's face those were 9 of 13 and 9 of 11. Most of the measurements are loose, and a bare face can be far more reactive than a real one.", "with_the_guest_on_the_face_of_the_wire": {"form": "in place of Cu, 1.9 Å beneath the outermost plane of the face of Cu", "r²SCAN": {"site_without_the_guest": {"neighbours": "12 Cu at a mean 2.52 Å", "Voronoi_volume_A3": 11.3}, "guest_to_neighbours_A": {"Cu": [2.53, 2.53, 2.53, 2.57, 2.57, 2.57, 2.57, 2.57, 2.57, 2.63, 2.63, 2.63]}, "guest_Voronoi_volume_A3": 12.0, "largest_move_of_the_host_A": 0.13, "guest_Bader_charge_e": 0.59, "guest_Hirshfeld_moment_muB": 0.19, "change_in_work_function_eV": -0.02, "segregation_energy_eV": 0.03}, "PBEsol": {"guest_Hirshfeld_moment_muB": 0.0}, "RPBE": {"guest_Hirshfeld_moment_muB": 0.0}, "change_in_work_of_separation_eV_per_guest": {"r²SCAN": 1.65, "PBEsol": 1.93, "RPBE": 1.91}}, "with_the_guest_on_the_face_of_the_other_material": {"form": "added, 1.0 Å beyond the outermost plane of the face of TiN", "r²SCAN": {"guest_to_neighbours_A": {"N": [1.85, 1.85, 1.85]}, "largest_move_of_the_host_A": 0.27, "guest_Bader_charge_e": 1.7, "guest_Hirshfeld_moment_muB": 0.72, "change_in_work_function_eV": -2.49, "segregation_energy_eV": -2.68}, "PBEsol": {"guest_Hirshfeld_moment_muB": 0.46}, "RPBE": {"guest_Hirshfeld_moment_muB": 0.59}}}, "structure": {"about": "The lowest form at the interface, relaxed in r²SCAN, in Å, from the guest outwards. The interface is normal to z.", "cell": [[7.585, 4.379, 0.0], [-7.585, 4.379, 0.0], [0.0, 0.0, 22.909]], "atoms": "Mo 0.00 0.00 0.00; N 0.74 -1.47 1.12; N 0.74 1.49 1.11; N -1.78 0.01 1.10; Cu -2.46 -0.01 -0.73; Cu 1.37 2.19 -0.66; Cu 1.37 -2.19 -0.64; Cu -1.21 2.29 -0.65; Cu -1.24 -2.30 -0.66; Ti 1.58 0.02 2.29; Cu 2.72 -0.02 -0.65; Ti -0.99 -1.48 2.23; Ti -0.99 1.50 2.23; Cu -1.03 0.74 -2.57; Cu 0.17 -1.43 -2.57; Cu 1.46 0.71 -2.59; N 3.22 0.02 1.22; N -0.16 0.02 3.51; N -1.83 -2.90 1.15; N -1.82 2.93 1.14; Cu -2.33 -1.46 -2.68; Ti 1.53 -2.87 2.22; Ti 1.53 2.90 2.21; Cu 0.20 2.92 -2.66; Ti -3.45 0.01 2.15; Cu 2.72 -1.45 -2.66; Cu -3.72 2.15 -0.62; Cu -3.71 -2.18 -0.59; N 2.39 -1.45 3.53; N 2.39 1.49 3.53; Cu -3.60 0.74 -2.68; N -0.16 -2.91 3.52; N -0.16 2.94 3.52; Cu -2.36 2.94 -2.64; Cu -1.04 -3.68 -2.65; N -2.68 -1.45 3.51; N -2.68 1.48 3.51; N -4.35 -1.45 1.15; N -4.35 1.48 1.15; Cu -0.96 -0.71 -4.67; Ti 4.07 -1.45 2.16; Ti 4.07 1.48 2.17; Cu 4.04 0.74 -2.60; Cu 0.30 1.46 -4.68; Cu -4.92 -0.01 -0.37; Cu 1.55 -0.72 -4.68; Ti 0.67 -1.44 4.76; Ti 0.67 1.47 4.76; Ti -1.84 0.02 4.75; Cu 5.19 -0.02 -0.41; Cu -2.22 1.47 -4.68; Cu 0.30 -2.90 -4.67; Cu 2.82 1.47 -4.66; Cu -4.85 -1.44 -2.61; Ti 3.20 0.02 4.74; Ti -1.84 -2.90 4.73; Ti -1.84 2.93 4.73; Cu -3.50 -0.72 -4.71; Cu -2.23 -2.92 -4.70; Cu -0.97 3.65 -4.70; N 4.91 0.02 3.52; N 1.51 0.02 5.98; N -1.02 -1.44 5.97; N -1.02 1.48 5.97; Cu 4.08 -0.72 -4.69; N -5.20 0.02 3.51; Ti -4.37 -1.45 4.73; Ti -4.37 1.48 4.74; Cu -6.09 0.73 -2.61; Cu 0.38 0.01 -6.74; N 1.51 -2.90 5.96; N 1.51 2.94 5.96; Cu -4.77 1.47 -4.71; N -3.55 0.02 5.96; Ti 6.61 0.02 2.15; N -6.88 0.02 1.21; Cu -2.14 0.01 -6.74; Cu -0.88 -2.18 -6.73; Cu -0.88 2.20 -6.74; Cu 1.65 2.20 -6.73; Cu 1.64 -2.17 -6.74; Ti -0.19 0.02 7.29; Cu 2.91 0.01 -6.74; N 4.04 -1.44 5.97; N 4.04 1.48 5.97; Cu -7.39 0.00 -0.65; Cu -6.02 -0.72 -4.68; Ti 2.33 -1.45 7.29; Ti 2.33 1.49 7.29; Ti -0.20 -2.89 7.29; Ti -0.20 2.93 7.29; Cu -3.41 -2.18 -6.74; Cu -3.41 2.20 -6.74; Ti -2.73 -1.44 7.29; Ti -2.73 1.49 7.29; Cu -4.68 0.01 -6.75; Ti -6.91 0.02 4.74; N -1.88 0.02 8.23; N 0.65 1.48 8.36; N 0.65 -1.44 8.37; Cu 5.44 0.01 -6.75; Ti 4.87 0.02 7.29; N 3.18 0.02 8.23; Cu -0.79 0.74 -8.80; N 6.57 0.02 5.96; Cu 0.47 -1.44 -8.79; Ti -5.25 0.02 7.29; Cu 1.73 0.75 -8.80; N -1.88 -2.90 8.36; N -1.88 2.94 8.37; Cu -2.06 -1.45 -8.80; Cu 0.47 2.93 -8.80; Cu 2.99 -1.45 -8.80; Cu -3.33 0.74 -8.80; Cu -2.06 2.93 -8.78; Cu -0.80 -3.63 -8.80; N -4.41 1.48 8.36; N -4.41 -1.44 8.37; Cu 4.26 0.74 -8.80; Cu -7.20 0.01 -6.74; Cu 0.62 0.02 9.98; Cu -4.59 -1.45 -8.78; Cu -0.61 -2.19 9.98; Cu -0.60 2.23 9.98; Cu -1.88 0.02 10.13; Cu 1.93 -2.15 9.98; Cu 1.92 2.19 9.98; Cu -5.85 0.75 -8.80; Cu 3.18 0.02 10.13; Cu -3.13 -2.15 9.98; Cu -3.13 2.19 9.98; N -6.94 0.02 8.23; Cu -0.70 -0.73 -10.83; Cu -4.43 0.02 9.98; Cu 0.56 1.48 -10.89; Cu 1.81 -0.71 -10.85; Cu -1.96 1.49 -10.84; Cu 0.56 -2.89 -10.84; Cu -3.25 -0.71 -10.85; Cu 3.09 1.49 -10.84; Cu -1.97 -2.90 -10.89; Cu -0.72 3.67 -10.85; Cu 5.68 0.02 9.98; Cu 4.36 -0.73 -10.83; Cu -4.50 1.48 -10.89; Cu -6.94 0.02 10.13; Cu -5.76 -0.72 -10.83"}, "notes_on_the_results": {"doubts": ["In its lowest form at the interface the two sides have sheared by 0.5 Å, which one atom couldn't do to a wide interface, so its energy depends on the cell's coverage."]}, "run_times": ["relaxations with the learned potential PET-MAD, which propose the guest's sites, 3 runs (108 to 147 atoms): 74 to 233 s each on 16 vCPUs (AMD EPYC, Intel Xeon).", "r²SCAN relaxation, 5 runs (108 to 147 atoms): 95 to 1,180 s each on 8 vCPUs (AMD EPYC, Intel Xeon).", "r²SCAN relaxation, in which at least one calculation stopped for want of memory: 1,822 s on 8 vCPUs (Intel Xeon).", "r²SCAN relaxation, 8 runs (109 to 147 atoms): 445 to 1,986 s each on 16 vCPUs (AMD EPYC, AMD EPYC 9755, Intel Xeon, Intel Xeon 6975P-C).", "r²SCAN single point, with a search for lower electronic states, in the DFT code (108 atoms): 36 s on one H200.", "r²SCAN single point, with a search for lower electronic states, in the DFT code, 6 runs (108 to 148 atoms): 46 to 102 s each on one H100.", "PBEsol stresses of the perfect crystal, for its lattice, in the DFT code (1 atoms): 4 s on 16 vCPUs (AMD EPYC).", "PBEsol single point, with a search for lower electronic states, in the DFT code, 5 runs (108 to 148 atoms): 27 to 42 s each on one H100.", "PBEsol single point, with a search for lower electronic states, in the DFT code, 2 runs (108 to 147 atoms): 22 to 31 s each on one H200.", "RPBE stresses of the perfect crystal, for its lattice, in the DFT code (1 atoms): 5 s on 16 vCPUs (AMD EPYC).", "RPBE single point, with a search for lower electronic states, in the DFT code, 5 runs (108 to 148 atoms): 30 to 68 s each on one H100.", "r²SCAN single point, with a search for lower electronic states, in the DFT code, 4 runs (147 atoms): 502 to 880 s each on 32 vCPUs (AMD EPYC, Intel Xeon).", "r²SCAN single point, with a search for lower electronic states, in the DFT code (147 atoms): 1,389 s on 16 vCPUs (AMD EPYC).", "PBEsol single point, with a search for lower electronic states, in the DFT code (147 atoms): 425 s on 16 vCPUs (AMD EPYC).", "RPBE single point, with a search for lower electronic states, in the DFT code (147 atoms): 964 s on 16 vCPUs (Intel Xeon).", "RPBE single point, with a search for lower electronic states, in the DFT code, 2 runs (147 atoms): 29 to 37 s each on one H200.", "r²SCAN relaxation, 5 runs (147 to 148 atoms): 27 to 39 s each on one H100."]}